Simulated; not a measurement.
{"material": "amorphous Al₀.₇Ti₀.₃O₁.₆₅ on AlGaAs₂", "family": "amorphous insulators on silicon, germanium and other cubic channels", "design": {"channel": "AlGaAs2", "host": "Al", "guest": "Ti", "share": 0.3, "nitrogen": 0}, "what": "one cell of amorphous Al₀.₇Ti₀.₃O₁.₆₅", "formula": "Al30Ti13O71", "method": "Quenched from the melt with the learned potential PET-MAD, which also gave the vibrations, and relaxed with its cell in r²SCAN (our DFT code). The gap with vibrations is from one snapshot, so its difference from the gap at rest is noisy. A gap is at Γ. It passes over one filled level for every 20 anions, and up to as many empty ones that are spread over fewer than ten atoms. The optical permittivity is from r²SCAN in VASP.", "check_against_measurements": {"summary": "This method failed its check, against internal photoemission from one group on 12 channels and photoemission from seven groups on silicon. Between channels, a change in the insulator's conduction edge over the channel's valence edge was 0.68 eV off (root mean square), where 0.5 was allowed and predicting no change gives 0.70. A change of insulator was 0.69 eV off for electrons, against 0.64, and 0.87 for holes, against 0.92. Without silica, both were about twice as far off as predicting no change. Against internal photoemission, the conduction edges of insulators other than silica lay 0.5 eV too low on silicon, on average, and 0.5 eV too high on germanium. Barriers for holes were 0.7 eV too high on average, and Al₂O₃'s and HfO₂'s on silicon 0.9 to 2.3 eV too high. Nine of the alloy channels weren't compared, SiGe among them. The channel's gap, which the barrier for electrons subtracts, is unchecked, as are the density, the permittivity and the bonds.", "properties": {}}, "caveats": ["By our own rule, a cell is partly crystallised if its cations' strongest Bragg peak is over half a perfect crystal's. Glassy ones have 0.15 to 0.4 of it, and some lie between.", "The hybrid's gaps of these glasses can miss those of real films by about 2 eV either way. Silica's is 9.9 eV against a measured 8.9 (Afanas'ev and Stesmans, 2000)."], "quench_ps": 14.1, "partly_crystallised": false, "density_g_cm3": 3.136, "optical_permittivity_zz": 3.338, "gap_ev": {"r2scan": 3.48, "hse06": 4.801, "dielectric_dependent_pbe0": 6.091, "dielectric_dependent_pbe0_with_vibrations": 6.02}, "cations": {"Al": {"anions_around": 4.567, "median_bond_angstrom": 1.807}, "Ti": {"anions_around": 5.385, "median_bond_angstrom": 1.944}}, "largest_force_left_ev_angstrom": 0.042, "structure_from_learned_potential": {"lattice_angstrom": [[11.114, 0.0, 0.0], [0.0, 11.114, 0.0], [0.0, 0.0, 11.114]], "sites_fractional": [["Al", 0.8162, 0.5365, 0.2026], ["O", 0.1042, 0.3097, 0.6554], ["O", 0.9429, 0.4538, 0.1574], ["O", 0.3891, 0.2942, 0.9876], ["O", 0.0484, 0.593, 0.3582], ["O", 0.6782, 0.8731, 0.6086], ["Al", 0.2086, 0.6267, 0.3083], ["Al", 0.9164, 0.6219, 0.4471], ["O", 0.9835, 0.2112, 0.8201], ["Ti", 0.0481, 0.4356, 0.2897], ["O", 0.0281, 0.4636, 0.7915], ["O", 0.6063, 0.3486, 0.9855], ["Ti", 0.3519, 0.8244, 0.4756], ["Ti", 0.8588, 0.8209, 0.5995], ["O", 0.5186, 0.7997, 0.453], ["O", 0.5196, 0.4638, 0.785], ["O", 0.6495, 0.1198, 0.5908], ["Ti", 0.5819, 0.9708, 0.5144], ["O", 0.7304, 0.2732, 0.777], ["O", 0.3981, 0.1684, 0.4058], ["Al", 0.5668, 0.7196, 0.9575], ["Al", 0.106, 0.3176, 0.8294], ["O", 0.9055, 0.5307, 0.5867], ["O", 0.7356, 0.0066, 0.1239], ["Al", 0.0274, 0.1295, 0.2929], ["Al", 0.5796, 0.4634, 0.0874], ["O", 0.514, 0.3781, 0.3476], ["O", 0.867, 0.3621, 0.9605], ["O", 0.0992, 0.0001, 0.7646], ["O", 0.1653, 0.7507, 0.2132], ["O", 0.7251, 0.247, 0.3655], ["O", 0.689, 0.4447, 0.1978], ["O", 0.419, 0.975, 0.541], ["O", 0.1139, 0.1334, 0.4266], ["Al", 0.1821, 0.9055, 0.2275], ["Al", 0.758, 0.5001, 0.628], ["O", 0.6471, 0.611, 0.6031], ["O", 0.0408, 0.3782, 0.4543], ["O", 0.8255, 0.7852, 0.7577], ["Al", 0.2379, 0.0892, 0.7701], ["Al", 0.6368, 0.6901, 0.4617], ["O", 0.6919, 0.8259, 0.9611], ["Ti", 0.2872, 0.0798, 0.4681], ["O", 0.2694, 0.9329, 0.367], ["O", 0.1404, 0.722, 0.7737], ["O", 0.6207, 0.5865, 0.0041], ["Al", 0.5325, 0.2044, 0.0147], ["Al", 0.4458, 0.526, 0.3009], ["O", 0.3172, 0.4997, 0.4001], ["O", 0.3654, 0.6622, 0.2452], ["Al", 0.8366, 0.2054, 0.9047], ["Al", 0.6718, 0.4206, 0.3652], ["Al", 0.7509, 0.2315, 0.5246], ["Ti", 0.3144, 0.4973, 0.5607], ["O", 0.3036, 0.9577, 0.8473], ["Al", 0.6502, 0.9889, 0.9855], ["O", 0.4017, 0.6225, 0.6152], ["O", 0.5604, 0.7264, 0.7976], ["Al", 0.194, 0.8703, 0.7656], ["Al", 0.6746, 0.8389, 0.7707], ["Al", 0.148, 0.7117, 0.5883], ["O", 0.2237, 0.6543, 0.9991], ["Al", 0.8964, 0.4917, 0.8762], ["O", 0.7634, 0.502, 0.7891], ["O", 0.0413, 0.2702, 0.2268], ["O", 0.2824, 0.9067, 0.1059], ["O", 0.5627, 0.1926, 0.1816], ["O", 0.8209, 0.0585, 0.8019], ["O", 0.6799, 0.1441, 0.9488], ["O", 0.793, 0.7317, 0.4579], ["O", 0.1609, 0.5517, 0.6047], ["O", 0.259, 0.4686, 0.8421], ["O", 0.4947, 0.0378, 0.0156], ["O", 0.2424, 0.2304, 0.8283], ["O", 0.2453, 0.8402, 0.6185], ["O", 0.3586, 0.3634, 0.64], ["Al", 0.0501, 0.239, 0.5261], ["O", 0.6033, 0.9735, 0.817], ["Ti", 0.6298, 0.1344, 0.766], ["Ti", 0.1421, 0.5937, 0.8819], ["Ti", 0.8568, 0.7522, 0.0036], ["O", 0.3106, 0.2592, 0.2052], ["O", 0.8739, 0.0868, 0.2758], ["O", 0.5877, 0.5791, 0.3642], ["Ti", 0.3718, 0.3481, 0.8046], ["O", 0.1866, 0.4818, 0.2138], ["O", 0.8233, 0.6813, 0.1414], ["O", 0.9307, 0.8858, 0.036], ["O", 0.9021, 0.1949, 0.5736], ["O", 0.0651, 0.0061, 0.2027], ["O", 0.8256, 0.5155, 0.3604], ["O", 0.7053, 0.384, 0.5372], ["Al", 0.3808, 0.9355, 0.9883], ["Al", 0.9792, 0.3113, 0.0768], ["O", 0.2356, 0.7096, 0.4485], ["O", 0.6354, 0.0093, 0.367], ["Ti", 0.9478, 0.0799, 0.7138], ["O", 0.4348, 0.7832, 0.011], ["Al", 0.4507, 0.2512, 0.2839], ["O", 0.4312, 0.4646, 0.1454], ["Al", 0.3049, 0.7372, 0.1146], ["Al", 0.5267, 0.6025, 0.7069], ["Ti", 0.2843, 0.3667, 0.0964], ["Al", 0.652, 0.3977, 0.8447], ["O", 0.1201, 0.3467, 0.999], ["O", 0.9168, 0.1598, 0.0437], ["O", 0.9984, 0.7364, 0.5474], ["O", 0.2573, 0.1146, 0.6189], ["Al", 0.905, 0.0192, 0.1238], ["O", 0.4932, 0.2097, 0.7995], ["O", 0.959, 0.6256, 0.937], ["Ti", 0.7024, 0.1119, 0.2609], ["Al", 0.0398, 0.4511, 0.6173], ["O", 0.9232, 0.9639, 0.5917]]}, "structure_after_r2scan": {"lattice_angstrom": [[10.946, 0.164, -0.28], [0.164, 11.168, 0.225], [-0.28, 0.225, 11.137]], "sites_fractional": [["Al", 0.8091, 0.536, 0.1949], ["O", 0.0958, 0.3029, 0.663], ["O", 0.9363, 0.4523, 0.1529], ["O", 0.3843, 0.2836, 0.9998], ["O", 0.0431, 0.5954, 0.3525], ["O", 0.6725, 0.8786, 0.6092], ["Al", 0.2033, 0.6286, 0.3061], ["Al", 0.9105, 0.624, 0.4416], ["O", 0.9772, 0.2078, 0.8267], ["Ti", 0.0468, 0.438, 0.2896], ["O", 0.0324, 0.4611, 0.7947], ["O", 0.5978, 0.3454, 0.984], ["Ti", 0.3547, 0.8134, 0.484], ["Ti", 0.8508, 0.8168, 0.6026], ["O", 0.5135, 0.8006, 0.4394], ["O", 0.5215, 0.4693, 0.7812], ["O", 0.6456, 0.1251, 0.5901], ["Ti", 0.578, 0.9834, 0.5113], ["O", 0.7225, 0.2779, 0.779], ["O", 0.4322, 0.1342, 0.4092], ["Al", 0.5689, 0.7181, 0.955], ["Al", 0.0991, 0.3087, 0.8362], ["O", 0.9035, 0.5274, 0.5818], ["O", 0.7415, 0.0013, 0.1273], ["Al", 0.0356, 0.1272, 0.2972], ["Al", 0.5696, 0.4587, 0.0818], ["O", 0.5132, 0.369, 0.346], ["O", 0.86, 0.364, 0.9572], ["O", 0.1088, 0.0178, 0.7505], ["O", 0.1619, 0.757, 0.2094], ["O", 0.7276, 0.2421, 0.3629], ["O", 0.6833, 0.443, 0.1955], ["O", 0.42, 0.956, 0.5584], ["O", 0.1217, 0.1308, 0.4356], ["Al", 0.1909, 0.9069, 0.2279], ["Al", 0.7567, 0.4958, 0.6238], ["O", 0.6434, 0.6103, 0.5971], ["O", 0.0502, 0.3809, 0.4569], ["O", 0.8238, 0.7826, 0.7644], ["Al", 0.2526, 0.0992, 0.7669], ["Al", 0.6289, 0.6866, 0.4507], ["O", 0.6924, 0.8253, 0.9598], ["Ti", 0.3012, 0.0721, 0.4754], ["O", 0.274, 0.93, 0.3704], ["O", 0.1385, 0.7329, 0.7702], ["O", 0.619, 0.5766, 0.9936], ["Al", 0.5325, 0.1993, 0.0171], ["Al", 0.4397, 0.5164, 0.297], ["O", 0.3154, 0.4968, 0.3995], ["O", 0.361, 0.6562, 0.2451], ["Al", 0.8341, 0.2033, 0.905], ["Al", 0.6717, 0.4196, 0.3611], ["Al", 0.7486, 0.2292, 0.5214], ["Ti", 0.3105, 0.5193, 0.5557], ["O", 0.3093, 0.9582, 0.8446], ["Al", 0.6533, 0.9867, 0.9865], ["O", 0.4014, 0.6455, 0.6095], ["O", 0.5604, 0.7315, 0.7946], ["Al", 0.1956, 0.8794, 0.7573], ["Al", 0.6719, 0.8449, 0.7717], ["Al", 0.1416, 0.7185, 0.5877], ["O", 0.2209, 0.6632, 0.9984], ["Al", 0.9014, 0.4934, 0.8753], ["O", 0.7653, 0.5048, 0.7838], ["O", 0.0397, 0.2706, 0.2339], ["O", 0.288, 0.9069, 0.107], ["O", 0.5655, 0.1857, 0.1829], ["O", 0.8191, 0.0598, 0.8039], ["O", 0.6788, 0.1422, 0.9482], ["O", 0.7825, 0.7324, 0.4533], ["O", 0.1571, 0.5578, 0.6129], ["O", 0.2673, 0.477, 0.8588], ["O", 0.4979, 0.0339, 0.0168], ["O", 0.2449, 0.2356, 0.8305], ["O", 0.2323, 0.8488, 0.6101], ["O", 0.3458, 0.3848, 0.6456], ["Al", 0.0551, 0.2389, 0.5276], ["O", 0.6014, 0.9796, 0.8147], ["Ti", 0.6236, 0.1411, 0.7656], ["Ti", 0.143, 0.601, 0.8802], ["Ti", 0.8652, 0.7554, 0.9958], ["O", 0.3107, 0.2569, 0.2197], ["O", 0.8831, 0.0797, 0.282], ["O", 0.5824, 0.5718, 0.3607], ["Ti", 0.3721, 0.3585, 0.8086], ["O", 0.1801, 0.4831, 0.2123], ["O", 0.8228, 0.679, 0.1277], ["O", 0.9345, 0.8875, 0.0361], ["O", 0.9043, 0.191, 0.5705], ["O", 0.0736, 0.0124, 0.2016], ["O", 0.824, 0.5169, 0.3535], ["O", 0.7074, 0.3825, 0.5309], ["Al", 0.3844, 0.9331, 0.9905], ["Al", 0.9748, 0.3095, 0.0814], ["O", 0.2307, 0.7031, 0.4516], ["O", 0.6507, 0.0017, 0.3706], ["Ti", 0.9435, 0.0831, 0.7139], ["O", 0.438, 0.7793, 0.0131], ["Al", 0.4594, 0.2376, 0.29], ["O", 0.423, 0.464, 0.1398], ["Al", 0.3036, 0.7385, 0.1143], ["Al", 0.5307, 0.6103, 0.7045], ["Ti", 0.2811, 0.3592, 0.0983], ["Al", 0.6591, 0.4055, 0.8535], ["O", 0.1163, 0.3368, 0.0042], ["O", 0.9137, 0.1608, 0.0501], ["O", 0.9889, 0.7365, 0.5412], ["O", 0.2853, 0.1282, 0.6188], ["Al", 0.9105, 0.0163, 0.128], ["O", 0.4835, 0.2124, 0.8], ["O", 0.9663, 0.6243, 0.9338], ["Ti", 0.7116, 0.1049, 0.2637], ["Al", 0.0435, 0.4499, 0.6194], ["O", 0.916, 0.9568, 0.6054]]}, "run_times": ["r²SCAN and HSE06 on the channel's crystal in our DFT code (8 atoms): 41 s on 16 vCPUs (AMD EPYC).", "melt, quench and vibrations of the glass with PET-MAD, 6 runs (114 atoms): 2,612 to 3,048 s each on 4 vCPUs (AMD EPYC).", "r²SCAN relaxation of the glass in our DFT code, 6 runs (114 atoms): 104 to 600 s each on 16 vCPUs (AMD EPYC, Intel Xeon).", "levels of the glass in our DFT code, once with HSE06 and twice with dielectric-dependent PBE0, 6 runs (114 atoms): 201 to 953 s each on 16 vCPUs (AMD EPYC).", "melt and quench of the insulator on the channel with PET-MAD, 10 runs (251 atoms): 577 to 1,556 s each on 16 vCPUs (AMD EPYC, Intel Xeon).", "r²SCAN relaxation of the stack in our DFT code, 10 runs (251 atoms): 213 to 813 s each on 16 vCPUs (AMD EPYC, Intel Xeon)."]}